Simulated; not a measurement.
{"formula": "CaY5", "space_group": "P-62m", "property": "magnetic ground state among collinear orders", "method": {"name": "r²SCAN", "program": "dft", "known_error": "On metals with no moment on V to Ni or in an f shell in our tests, it told rightly whether a magnet has a net moment or is an antiferromagnet in 4 of 7, gave moments to 7 of 18 that have no magnetic order, and made weak magnets' moments several times too large. Its competing phases and elements may have used any of our builds. Put on one zero, their energies agreed within 0.13 meV per atom in nine of ten, but about one magnetic run in fifty ended in another state."}, "notes": ["The moments are spins alone, and a site's is that within a sphere whose radius is about 0.4 of its atom's shortest bond.", "A label such as Y1 counts that element's sites, in the structure's order.", "r²SCAN can give a metal moments that are too large, or that the real one lacks, and can choose the wrong order."], "caution": "Some of these results are doubtful; see the notes after them.", "values": {"magnetic_order": "antiferromagnetic", "kind_of_order_is_decided_in_this_method": true, "net_moment_μB_per_formula_unit": 0.0, "site_moments_μB": {"Ca": [0.15, -0.15], "Y1": [0.43, -0.43], "Y2": [0.34, -0.34]}, "list_of_orders": [{"order": "the ground state's order (spins opposed in half of the Y1–Y2 pairs at 3.65 Å and all of the Y2–Y2 pairs at 5.95 Å)", "energy_meV_per_magnetic_atom": -10.4}, {"order": "parallel spins (0.5 μB on Y)", "energy_meV_per_magnetic_atom": 0}, {"order": "spins opposed in all of the Y2–Y2 pairs at 5.95 Å (0.4 μB on only 3/5 of the Y)", "energy_meV_per_magnetic_atom": 30}]}, "structure": {"cell": {"a": 6.361, "c": 5.902}, "sites": [["Ca", "1a", 0, 0, 0], ["Y", "2c", "1/3", "2/3", 0], ["Y", "3g", 0.336, 0, 0.5]], "relaxed_in": "r²SCAN", "starting_structure": "a calculated one from the Alexandria database"}, "ground_state": {"method": "r²SCAN", "program": "dft", "energy_above_hull_meV_per_atom": 39}, "notes_on_the_results": {"notes": ["By their coarse meshes of k-points, the list's energies can be several meV off.", "Spins are opposed in half of the Y1–Y2 pairs at 3.63 Å and in none of the Y2–Y2 pairs at 3.66 Å. The spins form (001) layers 3.0 Å apart, two up and two down.", "This is the lowest state found from 12 collinear starts. The list's distances and energies, per Y, are from rougher runs with fewer k-points, on the structure relaxed from parallel spins. With the two compared states relaxed and with the full k-points, this state lies 10.2 meV per Y below parallel spins. The list leaves out further states, from +31 up.", "In its magnetic order, a distortion shifts atoms by up to 0.02 Å, which is averaged out in the structure that is given."]}}